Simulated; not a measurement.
{"formula": "Fe3Te2Se", "space_group": "Cmm2", "property": "Bader charges", "method": {"name": "r²SCAN+rVV10, with Bader's analysis of the density", "program": "our DFT code", "known_error": "In our tests on over 100 crystals, our DFT code's and VASP's mean charges of an element differed by 0.01 e in the median, and by about 0.3 e at most, in perchlorates, where our DFT code's match a calculation with all the electrons."}, "notes": ["Sites are numbered by element in the order of the structure's list, and are given only where an element's atoms differ by 0.05 e or more.", "A Bader charge is not an oxidation state: in a salt it's usually smaller, and in an alloy it also counts how the atoms share the space.", "Our own script averages the atoms' charges, and gives any maximum of the density on a bond between two like atoms of a non-metal or metalloid to those atoms.", "The values leave out spin–orbit coupling.", "The remaining notes are on the crystal's structure and ground state.", "In square sheets of Fe in tetrahedra, r²SCAN gives moments that are too large, and often a gap. Real crystals with such sheets are mostly metals, with smaller moments or, as in FeSe and LiFeAs, no magnetic order.", "r²SCAN+rVV10 can choose the wrong magnetic order, or give one to a crystal that really has none."], "caution": "The crystal's structure or ground state is in some doubt; see the notes after the results.", "values": {"mean_charges_e": {"Fe": 0.61, "Te": -0.51, "Se": -0.81}, "charges_of_unlike_sites_e": {"Fe1": 0.65, "Fe2": 0.65, "Fe3": 0.53}, "mean_basin_volumes_Å3": {"Fe": 13.6, "Te": 35.8, "Se": 29.7}}, "structure": {"cell": {"a": 5.462, "b": 5.805, "c": 17.934}, "sites": [["Fe", "4c", 0.25, 0.25, 0], ["Fe", "4c", 0.25, 0.25, 0.3255], ["Fe", "4c", 0.25, 0.25, 0.651], ["Te", "2a", 0, 0, 0.2318], ["Te", "2a", 0, 0, 0.5575], ["Te", "2a", 0, 0, 0.9062], ["Te", "2b", 0, 0.5, 0.7448], ["Se", "2b", 0, 0.5, 0.0777], ["Se", "2b", 0, 0.5, 0.4032]], "relaxed_in": "r²SCAN+rVV10", "starting_structure": "a calculated one from the Materials Project"}, "ground_state": {"method": "r²SCAN+rVV10", "program": "our DFT code", "energy_above_hull_meV_per_atom": 1, "magnetic_order": "antiferromagnetic"}, "notes_on_the_results": {"notes": ["The remaining notes are on the crystal's structure and ground state.", "The crystal's relaxation began in space group P4mm with 12 atoms in the primitive cell, and didn't keep that symmetry.", "The ground state's band edges weren't searched for again with spin–orbit coupling, so its gap with that may be too wide."]}, "run_times": {"this_property": ["Our DFT code, r²SCAN+rVV10 single point with Bader charges (24 atoms, 96 k-points, spin-polarised): 5.7 min on 16 vCPUs (Intel Xeon)."]}}